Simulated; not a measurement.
{"film": "amorphous Si₂N₂O", "guest": "Mo", "charge": "+1", "method": "Plane-wave PAW DFT in our DFT code, at Γ, in fixed periodic cells with one added atom of the guest. Many starts were proposed by a learned potential, and r²SCAN found every structure here, with a cutoff of 330 eV, coarse grids and a held total spin. Energies are single points at those structures, with a free spin and the program's search for lower electronic states, in r²SCAN, r²SCAN+rVV10 and PBEsol at 570 eV, and in HSE06 and DD-PBE0 at 510 eV. (The cutoffs are smooth, and the program's warnings quote their upper ends, 10% higher.) Another method may prefer another site, spin or path than r²SCAN's. DD-PBE0 is PBE0 with 1/ε∞ of exact exchange, here 0.3. A full shell with a wide gap was tested for a magnetic state only in r²SCAN. There is no spin–orbit coupling, and no thermal or zero-point term. A cell's highest filled and lowest empty Kohn–Sham levels are given where they lie at the guest, shifted for its images, which can put them outside the gap.", "cells": "The film is modelled by 6 periodic cells, with no surface, which were chosen from 32 for a low energy, a wide gap and few dangling bonds. First the learned potential PET-MAD-S 1.6 quenched 1 from the melt at a median rate of about 60 K/ps, with springs to keep hot anions from pairing; learned NEP potentials quenched 5 from the melt at a median rate of about 4 K/ps and a chosen density, with springs against gas molecules, and the learned PET-MAD-S 1.6 annealed those. r²SCAN, in an earlier build of our DFT code, then aged each by keeping whichever of over 100 local disturbances lowered it, and r²SCAN+rVV10 relaxed it to zero stress. This record uses 3 of them.", "check_against_measurements": "This film and charge haven't been checked. In the method's main check, which it missed, singly charged ions' barriers in SiO₂ and As₂Se₃ were about a quarter too low. Six looser comparisons were from 56% too low to 31% too high, and four disputed or doubtful measurements were missed by factors of 2 to 9.", "known_errors": "Cells' barriers scatter by a median 21% of their mean. A missed chain leaves a barrier too high, and a missed site too low. Searched twice as hard from another seed, 11 barriers under 2.8 eV moved by a mean of 7% (37% at worst). Higher ones are usually too high: 11 moved by a mean of 12% (39% at worst), mostly downwards. The RPA, at r²SCAN's structures, differed from 113 full shells' barriers by a mean of 4%, and VASP's r²SCAN from 14 barriers by 1%. In cells four times as large, 9 barriers at charge +1 moved by a mean of 1.4%, and 3 other saddles weren't found again. Real films have rarer and deeper traps, and other defects, than a few small cells do.", "film_alone": {"atoms_in_a_cell": {"N": 44, "O": 22, "Si": 44}, "density_g_per_cm3": 2.84, "r²SCAN_permittivity_at_Γ_as_a_median_of_three_cells": {"static": 6.3, "optical": 3.3}, "gap_at_Γ_eV": {"r²SCAN": 3.74, "r²SCAN+rVV10": 3.68, "PBEsol": 3.19, "HSE06": 4.68, "DD-PBE0": 5.89}, "flaws_summed_over_these_cells": {"O with 3 bonds": 1, "Si with 5 bonds": 1, "N with 4 bonds": 1, "N with 2 bonds": 1}}, "definitions": "A cell's barrier is the highest top on the lowest chain of hops found that takes the guest from its lowest site to a site at least 10 Å away, and counts from the lowest site. The search, in r²SCAN, pulled the guest from the low sites in many directions, ran elastic bands between some of them, converged the saddles that mattered, and relaxed to both sides of each. The other methods were run only at the first site and r²SCAN's one or two highest tops, so they can miss their own highest. It's that atom's own barrier, with no field and no other defect. The charge is the whole cell's, and the barrier has no correction for its images. The film's strain energy is that of its atoms as they stand, with the guest taken away, over the untouched film. Its lasting change compares the last site with the first, each emptied and relaxed. Two of the film's atoms count as bonded up to 0.33 Å over their covalent radii's sum, unless both are Si, Ge, B or P and they share two or more N, O or C neighbours. A bond is listed as broken or made only if their distance also changes by over 0.5 Å, and a metal's contacts with metals, Si or Ge aren't listed.", "this_charge's_mean_energy_over_the_stablest_at_mid-gap_eV": {"r²SCAN": 0.45, "HSE06": 0.31}, "methods_spread_percent_of_r²SCAN's": 5, "methods_agree_on_the_cells'_order": false, "by_cell": {"cell 1": {"search": "6 paths that a learned potential proposed, 391 pulls (24 of them drawing together atoms of the film that had lost a bond) and 14 bands met 116 sites and 21 converged saddles, in 11,134 force calls, of which the last 7,460 gained little or nothing.", "r²SCAN": {"lowest_site": {"film's_bonds_changed": {"broken": {"Si–O": 1}}, "neighbours_Å": "O 1.96, O 2.24, N 2.37, Si 2.41, N 2.43", "guest's_Bader_charge_e": 1.26, "cell's_moment_μB": 3.0, "guest's_Hirshfeld_moment_μB": 2.54, "highest_filled_level": {"over_the_film's_valence_edge_eV": 0.41, "share_on_the_guest": 0.69}, "lowest_empty_level": {"over_the_film's_valence_edge_eV": 2.87, "share_on_the_guest": 0.63}, "film's_strain_energy_eV": 3.53, "atoms_within_3.6_Å_of_the_guest_xyz": "O 1.28 0.50 1.40; O 0.92 1.84 -0.88; N -1.99 -0.82 1.01; Si -2.01 0.94 0.95; N -1.59 -0.69 -1.70; Si -2.31 -1.71 -0.50; Si -2.17 0.89 -1.99; Si 0.87 1.59 2.50; N -1.06 -2.94 -0.39; N -2.73 1.50 -0.54; O 1.65 -2.52 -1.26; Si 1.79 2.73 0.27; Si 0.00 2.75 -1.96; O -0.51 1.16 3.25; N -0.98 1.71 -2.89; O 0.23 -2.87 2.10; Si 0.21 -3.17 -1.69"}, "highest_top": {"distance_from_the_lowest_site_Å": 6.4, "film's_bonds_changed_since_then": {"made": {"Si–O": 1}}, "neighbours_Å": "O 2.16, O 2.20, N 2.26, N 2.47, Si 2.58, N 2.80", "guest's_Bader_charge_e": 0.88, "cell's_moment_μB": 3.0, "guest's_Hirshfeld_moment_μB": 2.46, "highest_filled_level": {"over_the_film's_valence_edge_eV": 1.13, "share_on_the_guest": 0.55}, "lowest_empty_level": {"over_the_film's_valence_edge_eV": 2.43, "share_on_the_guest": 0.51}, "film's_strain_energy_eV": 1.24, "atoms_within_3.6_Å_of_the_guest_xyz": "O 2.07 0.39 -0.48; O -0.82 -1.76 -1.04; N -2.21 0.23 -0.41; N 1.23 0.67 2.04; Si -0.28 1.59 2.01; Si 1.85 1.68 0.67; N 0.38 2.66 0.76; Si -1.97 -0.86 -1.81; Si -2.55 -0.25 1.28; O -1.73 -1.61 1.62; Si 0.55 -2.66 -1.04; Si 2.37 -0.34 -1.99; N -1.97 1.14 2.14; O 0.91 -3.12 0.47; N 1.81 -2.00 -2.01; N -1.24 -0.15 -3.22; O 1.51 0.29 -3.24"}, "hops": [{"top_eV": 1.9, "neighbours_at_the_top_Å": "O 2.16, O 2.24, O 2.34, O 2.47", "next_site_eV": 1.11, "neighbours_there_Å": "O 2.10, N 2.18, O 2.19", "guest_moves_Å": 1.6, "film's_largest_move_Å": 1.9, "lesser_sites_passed": 3}, {"top_eV": 1.87, "neighbours_at_the_top_Å": "N 2.31, O 2.33, N 2.82, Si 3.05", "next_site_eV": 1.83, "neighbours_there_Å": "N 2.06, N 2.46, Si 2.51, O 2.58", "guest_moves_Å": 3.6, "film's_largest_move_Å": 0.9, "lesser_sites_passed": 2}, {"top_eV": 3.23, "neighbours_at_the_top_Å": "O 2.16, O 2.20, N 2.26, N 2.47, Si 2.58, N 2.80", "next_site_eV": 1.7, "neighbours_there_Å": "N 2.20, O 2.20, O 2.24, O 2.25, Si 2.51, O 2.65", "guest_moves_Å": 3.2, "film's_largest_move_Å": 0.8, "lesser_sites_passed": 2}, {"top_eV": 2.12, "neighbours_at_the_top_Å": "N 2.20, O 2.25, O 2.30, O 2.36, Si 2.57, O 2.66", "next_site_eV": 1.77, "neighbours_there_Å": "N 2.14, O 2.21, O 2.33, N 2.50", "guest_moves_Å": 1.2, "film's_largest_move_Å": 0.4}, {"top_eV": 2.15, "neighbours_at_the_top_Å": "N 2.09, O 2.31, O 2.36, N 2.43", "next_site_eV": 1.02, "neighbours_there_Å": "N 1.99, N 2.17, Si 2.46, O 2.52, N 2.62", "guest_moves_Å": 2.2, "film's_largest_move_Å": 0.8, "lesser_sites_passed": 3}, {"top_eV": 2.03, "neighbours_at_the_top_Å": "O 2.17, O 2.26, Si 2.54, N 2.54, N 2.63", "next_site_eV": 1.49, "neighbours_there_Å": "O 2.00, O 2.13", "guest_moves_Å": 5.0, "film's_largest_move_Å": 0.7, "lesser_sites_passed": 4}], "film's_bonds_changed_at_the_end": {"made": {"Si–O": 1}}, "lasting_change_in_the_film_eV": -1.31}}, "cell 2": {"search": "11 paths that a learned potential proposed, 356 pulls (93 of them drawing together atoms of the film that had lost a bond) and 14 bands met 124 sites and 42 converged saddles, in 14,495 force calls, of which the last 7,213 gained little or nothing.", "r²SCAN": {"lowest_site": {"film's_bonds_changed": {"broken": {"Si–N": 1, "Si–O": 3}, "made": {"Si–N": 1, "Si–Si": 1}}, "neighbours_Å": "O 1.91, O 1.97, N 2.07", "cell's_moment_μB": 3.0, "guest's_Hirshfeld_moment_μB": 2.55, "highest_filled_level": {"over_the_film's_valence_edge_eV": 0.42, "share_on_the_guest": 0.61}, "lowest_empty_level": {"over_the_film's_valence_edge_eV": 1.68, "share_on_the_guest": 0.66}, "film's_strain_energy_eV": 6.19, "atoms_within_3.6_Å_of_the_guest_xyz": "O -0.15 -1.09 1.57; O -0.11 0.08 -1.96; N 1.91 -0.76 -0.22; N -2.70 0.47 -0.83; N -1.15 2.87 -0.07; Si 2.73 0.00 -1.45; Si 0.55 -0.92 -3.03; N 2.35 1.69 -1.52; O 0.84 -2.35 -2.34; Si 3.04 -1.31 0.95; Si -0.44 -2.47 2.41; Si -2.68 2.16 -0.52; Si -3.49 -0.44 0.47; O 2.71 -0.44 2.27; N -2.83 -0.98 1.96"}, "highest_top": {"distance_from_the_lowest_site_Å": 10.4, "film's_bonds_changed_since_then": {"broken": {"Si–N": 1, "Si–Si": 1}, "made": {"Si–N": 1, "Si–O": 3}}, "neighbours_Å": "O 2.12, N 2.29, Si 2.29, N 2.53, N 2.59", "guest's_Bader_charge_e": 0.81, "cell's_moment_μB": 3.0, "guest's_Hirshfeld_moment_μB": 2.61, "highest_filled_level": {"over_the_film's_valence_edge_eV": 0.82, "share_on_the_guest": 0.68}, "lowest_empty_level": {"over_the_film's_valence_edge_eV": 2.28, "share_on_the_guest": 0.68}, "film's_strain_energy_eV": 1.19, "atoms_within_3.6_Å_of_the_guest_xyz": "O -1.43 1.51 -0.36; N 0.53 0.25 -2.21; Si 1.92 -0.62 -1.10; N 2.33 -0.70 0.69; N 1.14 -2.21 -0.72; Si 1.72 -2.30 0.96; O 0.62 -2.22 2.14; Si -0.94 0.49 -2.96; Si -1.28 2.79 0.76; O -2.24 0.66 2.14; Si -2.85 0.96 -1.18; N -2.34 -0.25 -2.24; N -0.40 2.43 2.19; O -1.77 -1.75 2.46; Si 3.14 0.52 1.57"}, "hops": [{"top_eV": 2.72, "neighbours_at_the_top_Å": "O 2.06, O 2.19, N 2.29, N 2.58", "next_site_eV": 1.85, "neighbours_there_Å": "O 2.13, O 2.25, N 2.38, Si 2.50, N 2.55", "guest_moves_Å": 1.1, "film's_largest_move_Å": 1.1, "lesser_sites_passed": 3}, {"top_eV": 2.61, "neighbours_at_the_top_Å": "O 2.11, O 2.31, N 2.56, O 2.65, N 2.66, N 2.75", "next_site_eV": 2.17, "neighbours_there_Å": "N 2.09, N 2.31, O 2.35, Si 2.39, O 2.53, N 2.57", "guest_moves_Å": 2.0, "film's_largest_move_Å": 0.7, "lesser_sites_passed": 2}, {"top_eV": 3.32, "neighbours_at_the_top_Å": "N 2.09, O 2.15, O 2.38, Si 2.49", "next_site_eV": 1.26, "neighbours_there_Å": "N 2.10, O 2.18, O 2.37, N 2.37, Si 2.42", "guest_moves_Å": 4.4, "film's_largest_move_Å": 0.5, "lesser_sites_passed": 3}, {"top_eV": 3.57, "neighbours_at_the_top_Å": "N 1.93, O 2.09, Si 2.31, N 2.60", "next_site_eV": 2.58, "neighbours_there_Å": "N 2.04, O 2.23, Si 2.39, N 2.55, N 2.58", "guest_moves_Å": 2.9, "film's_largest_move_Å": 0.9, "lesser_sites_passed": 1}, {"top_eV": 3.58, "neighbours_at_the_top_Å": "N 2.19, O 2.26, N 2.34, O 2.65", "next_site_eV": 2.87, "neighbours_there_Å": "O 2.19, O 2.31, N 2.37, N 2.40, Si 2.46", "guest_moves_Å": 2.4, "film's_largest_move_Å": 0.5, "lesser_sites_passed": 1}, {"top_eV": 3.68, "neighbours_at_the_top_Å": "O 2.12, N 2.29, Si 2.29, N 2.53, N 2.59", "next_site_eV": 3.13, "neighbours_there_Å": "N 2.09, O 2.15, N 2.25, Si 2.31, N 2.75", "guest_moves_Å": 4.2, "film's_largest_move_Å": 0.6, "lesser_sites_passed": 3}], "film's_bonds_changed_at_the_end": {"broken": {"Si–N": 2, "Si–Si": 1}, "made": {"Si–N": 1, "Si–O": 3}}, "lasting_change_in_the_film_eV": 0.26}}, "cell 3": {"search": "10 paths that a learned potential proposed, 628 pulls (177 of them drawing together atoms of the film that had lost a bond) and 20 bands met 226 sites and 56 converged saddles, in 20,811 force calls, of which the last 7,557 gained little or nothing.", "r²SCAN": {"lowest_site": {"film's_bonds_changed": {"broken": {"Si–N": 4, "Si–O": 2}, "made": {"Si–N": 2, "Si–O": 2, "Si–Si": 1}}, "neighbours_Å": "N 1.89, N 1.94, N 1.94, N 2.59, Si 2.67", "guest's_Bader_charge_e": 1.61, "cell's_moment_μB": 1.0, "guest's_Hirshfeld_moment_μB": 0.85, "highest_filled_level": {"over_the_film's_valence_edge_eV": -0.57, "share_on_the_guest": 0.57}, "lowest_empty_level": {"over_the_film's_valence_edge_eV": 0.71, "share_on_the_guest": 0.59}, "film's_strain_energy_eV": 6.79, "atoms_within_3.6_Å_of_the_guest_xyz": "N 0.72 -1.74 0.05; N -1.69 0.59 -0.74; N 0.53 1.55 1.04; N 2.58 0.16 0.18; Si 0.19 -0.43 -2.62; Si -1.30 1.27 -2.27; Si 2.36 -1.58 0.63; Si 2.18 1.36 1.47; N -0.88 -1.89 -2.19; Si 0.10 -2.82 -1.16; Si -2.84 1.16 0.33; O -0.34 2.56 -1.95; Si -0.46 2.79 1.68; N 1.77 0.30 -2.75; Si 2.82 0.87 -1.54; N -2.11 2.53 1.21; N -3.22 -0.10 1.46"}, "highest_top": {"distance_from_the_lowest_site_Å": 9.8, "film's_bonds_changed_since_then": {"broken": {"Si–N": 3, "Si–O": 2, "Si–Si": 1}, "made": {"Si–N": 4, "Si–O": 2}}, "neighbours_Å": "O 2.13, O 2.17, O 2.21, N 2.29, Si 2.32, N 2.77", "guest's_Bader_charge_e": 1.0, "cell's_moment_μB": 3.0, "guest's_Hirshfeld_moment_μB": 2.39, "highest_filled_level": {"over_the_film's_valence_edge_eV": 0.1, "share_on_the_guest": 0.62}, "lowest_empty_level": {"over_the_film's_valence_edge_eV": 1.45, "share_on_the_guest": 0.6}, "film's_strain_energy_eV": 3.55, "atoms_within_3.6_Å_of_the_guest_xyz": "O -1.63 0.78 -1.13; O 1.29 0.98 1.45; O 1.65 -1.39 0.49; N -1.89 -0.43 1.21; Si -1.30 1.92 0.08; Si 1.26 2.31 0.20; N 2.16 1.49 -0.89; Si 2.29 -0.31 1.62; Si -2.01 -0.50 -2.11; Si 0.80 -2.83 0.47; O -0.25 -2.56 1.67; N -0.25 2.99 -0.67; N -0.55 -1.00 -2.91; Si -1.78 -2.02 1.70; O -2.55 -1.71 -1.24; N 0.14 -3.23 -1.13; N -2.45 2.22 1.27; Si -3.00 0.66 1.84"}, "hops": [{"top_eV": 2.73, "neighbours_at_the_top_Å": "N 2.21, N 2.23, Si 2.24, N 2.40, N 2.44, N 2.84", "next_site_eV": 1.33, "neighbours_there_Å": "N 2.00, N 2.18, N 2.21, Si 2.31, N 2.54", "guest_moves_Å": 2.9, "film's_largest_move_Å": 1.6, "lesser_sites_passed": 9}, {"top_eV": 2.98, "neighbours_at_the_top_Å": "N 1.76, Si 2.32, N 2.32, N 2.35, Si 2.47", "next_site_eV": 1.06, "neighbours_there_Å": "N 2.03, N 2.22, N 2.30, Si 2.31, N 2.43, O 2.67", "guest_moves_Å": 0.5, "film's_largest_move_Å": 1.1}, {"top_eV": 2.79, "neighbours_at_the_top_Å": "N 1.97, Si 2.28, N 2.41", "next_site_eV": 1.44, "neighbours_there_Å": "N 1.96, N 2.23, N 2.24, Si 2.34, N 2.49, Si 2.52", "guest_moves_Å": 2.4, "film's_largest_move_Å": 1.2, "lesser_sites_passed": 2}, {"top_eV": 2.67, "neighbours_at_the_top_Å": "N 1.98, O 2.24, Si 2.27, N 2.33, N 2.37", "next_site_eV": 1.78, "neighbours_there_Å": "N 2.03, N 2.14, O 2.25, Si 2.37, O 2.48, N 2.61", "guest_moves_Å": 3.4, "film's_largest_move_Å": 1.0, "lesser_sites_passed": 2}, {"top_eV": 2.72, "neighbours_at_the_top_Å": "N 2.26, N 2.31, N 2.35, O 2.37, Si 2.51, O 2.58, N 2.69", "next_site_eV": 1.65, "neighbours_there_Å": "N 2.17, O 2.22, N 2.22, N 2.29, O 2.52, Si 2.57", "guest_moves_Å": 2.2, "film's_largest_move_Å": 0.8, "lesser_sites_passed": 3}, {"top_eV": 3.1, "neighbours_at_the_top_Å": "O 2.13, O 2.17, O 2.21, N 2.29, Si 2.32, N 2.77", "next_site_eV": 2.88, "neighbours_there_Å": "N 2.00, O 2.12, O 2.20, Si 2.27, O 2.37, O 2.38", "guest_moves_Å": 2.5, "film's_largest_move_Å": 1.2, "lesser_sites_passed": 1}], "film's_bonds_changed_at_the_end": {"broken": {"Si–N": 3, "Si–O": 2, "Si–Si": 1}, "made": {"Si–N": 4, "Si–O": 2}}, "lasting_change_in_the_film_eV": -5.49}}}, "doubts": ["Some of these results are doubtful; see the notes after them."], "notes_on_the_results": {"doubts": ["At the lowest site in cell 2, the guest binds to or undoes a flaw of the cell's own (O with 3 bonds, Si with 5 bonds), which may hold some of the charge, and may be rarer in a real film.", "At the highest top in cell 3, the state in r²SCAN, r²SCAN+rVV10, PBEsol, HSE06 and DD-PBE0 has a moment of about 3 μB, but the structure was found with 1.", "At the lowest site in cell 3, the guest binds to or undoes a flaw of the cell's own (N with 2 bonds), which may hold some of the charge, and may be rarer in a real film."]}, "run_times": ["further relaxations at one charge, in r²SCAN at the searches' cutoff, in our DFT code, 3 runs (111 atoms): 116 to 167 s each on one H200.", "a stretch of the search for hops, in r²SCAN at the searches' cutoff, in our DFT code, 2 runs (111 atoms): 655 to 694 s each on one H200.", "searches for saddles and their ends with a learned potential, and not DFT, 6 runs (111 atoms): 198 to 360 s each on one shared H100.", "saddles from proposed paths, in r²SCAN at the searches' cutoff, in our DFT code, 3 runs (111 atoms): 1,876 to 6,917 s each on 16 vCPUs (AMD EPYC).", "a stretch of the search for hops, in r²SCAN at the searches' cutoff, in our DFT code, 13 runs (111 atoms): 5,663 to 8,405 s each on 16 vCPUs (AMD EPYC, AMD EPYC 9755, Intel Xeon, Intel Xeon 6975P-C).", "bands that could complete a lower chain, in r²SCAN at the searches' cutoff, in our DFT code, 2 runs (111 atoms): 79 to 192 s each on one H100.", "single points in r²SCAN, with the search for lower states, in our DFT code, 12 runs (110 to 111 atoms): 31 to 1,538 s each on 8 vCPUs (AMD EPYC, AMD EPYC 9755, Intel Xeon).", "single points in r²SCAN, then r²SCAN+rVV10, then PBEsol, with the search for lower states, in our DFT code, 8 runs (111 atoms): 119 to 1,083 s each on 8 vCPUs (AMD EPYC, Intel Xeon).", "single points in HSE06, then DD-PBE0, with the search for lower states, in our DFT code, 5 runs (111 atoms): 28 to 51 s each on one H100.", "relaxations of the film with the guest taken out, in r²SCAN at the searches' cutoff, in our DFT code, 3 runs (110 atoms): 475 to 741 s each on 4 vCPUs (Intel Xeon).", "single points in HSE06, then DD-PBE0, with the search for lower states, in our DFT code, 3 runs (111 atoms): 472 to 2,349 s each on 16 vCPUs (AMD EPYC, Intel Xeon).", "a stretch of the search for hops, in r²SCAN at the searches' cutoff, in our DFT code (111 atoms): 2,086 s on one H100."]}